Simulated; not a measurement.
{"formula": "SrCo4O8", "space_group": "C2/m", "property": "electric field gradients and quadrupole couplings", "method": {"name": "r²SCAN+U (U = 2.3 eV on Co)", "program": "dft", "known_error": "In our tests on 74 crystals, none a known magnet or with a U, 83 quadrupole couplings lay typically 10% from the measured ones, but small ones can be far off, and in four salts with nearly degenerate d orbitals Fe's Mössbauer splittings were mostly 1.6 to 3 times too large."}, "notes": ["The gradients are for atoms at rest. Vzz is the tensor's principal value of largest size. A coupling is the size of eQVzz/h, for the isotope's tabulated quadrupole moment Q (Stone, IAEA, INDC(NDS)-0833, 2021). A site's number counts its element's sites in the structure's order.", "The gradients are those of the magnetic state, whose order, uneven filling of the orbitals or slight distortion can give a site a gradient or an asymmetry that the structure's symmetry forbids. Where it makes a site's atoms differ, the largest is given. An NQR line leaves out the hyperfine field of that order, which would split it.", "The remaining notes are on the crystal's structure and ground state.", "In our tests on oxides, the gap in r²SCAN with a U missed measured ones by 0.5 eV on average, and was about as often too wide as too narrow.", "r²SCAN+U can choose the wrong magnetic order, or give one to a crystal that really has none.", "With a U, an order of the d orbitals can distort a crystal far more than it really does."], "caution": "The crystal's structure or ground state is in some doubt; see the notes after the results.", "structure": {"cell": {"a": 9.692, "b": 5.626, "c": 6.654, "beta": 117.9}, "sites": [["Sr", "2a", 0, 0, 0], ["Co", "2c", 0, 0, 0.5], ["Co", "2d", 0, 0.5, 0.5], ["Co", "4f", 0.25, 0.25, 0.5], ["O", "4i", 0.2214, 0, 0.662], ["O", "4i", 0.2776, 0, 0.3325], ["O", "8j", 0.0327, 0.25, 0.3344]], "relaxed_in": "r²SCAN+U (U = 2.3 eV on Co)", "starting_structure": "a calculated one, made by putting other elements into a structure from the Materials Project or the Crystallography Open Database and relaxing it with the learned potential PET-OMat"}, "values": {"sites": {"Sr": {"Vzz_1e21_V_per_m2": -12.2, "asymmetry": 0.21, "isotope": "87Sr", "quadrupole_coupling_size_MHz": 90.3, "highest_NQR_line_MHz": 15.0}, "Co1": {"Vzz_1e21_V_per_m2": -1.26, "asymmetry": 0.05, "Vzz_axis": "at 59° to its shortest bond (to O)", "isotope": "59Co", "quadrupole_coupling_size_MHz": 12.8, "highest_NQR_line_MHz": 2.74}, "Co2": {"Vzz_1e21_V_per_m2": 1.1, "asymmetry": 0.65, "Vzz_axis": "towards a neighbouring O", "isotope": "59Co", "quadrupole_coupling_size_MHz": 11.2, "highest_NQR_line_MHz": 2.28}, "Co3": {"Vzz_1e21_V_per_m2": 13.7, "asymmetry": 0.68, "Vzz_axis": "at 56° to its shortest bond (to O)", "isotope": "59Co", "quadrupole_coupling_size_MHz": 139, "highest_NQR_line_MHz": 28.4}, "O1": {"Vzz_1e21_V_per_m2": -3.45, "asymmetry": 0.72, "isotope": "17O", "quadrupole_coupling_size_MHz": 2.14, "highest_NQR_line_MHz": 0.592}, "O2": {"Vzz_1e21_V_per_m2": -3.3, "asymmetry": 0.76, "isotope": "17O", "quadrupole_coupling_size_MHz": 2.04, "highest_NQR_line_MHz": 0.561}, "O3": {"Vzz_1e21_V_per_m2": 3.71, "asymmetry": 0.55, "isotope": "17O", "quadrupole_coupling_size_MHz": 2.3, "highest_NQR_line_MHz": 0.655}}}, "ground_state": {"method": "r²SCAN+U", "program": "dft", "energy_above_hull_meV_per_atom": 29, "magnetic_order": "antiferromagnetic"}, "notes_on_the_results": {"notes": ["By Löwdin's projections, Co1's d orbitals hold 7.29 electrons, and dxy + dx²−y² − (dxz + dyz)/2 − dz² is −0.13, with z along the axis of Vzz; Co2's d orbitals hold 7.24 electrons, and dxy + dx²−y² − (dxz + dyz)/2 − dz² is +0.01, with z along the axis of Vzz; Co3's d orbitals hold 7.08 electrons, and dxy + dx²−y² − (dxz + dyz)/2 − dz² is +0.38, with z along the axis of Vzz. These counts move charge from anions to cations, so they compare only between sites with like neighbours, and to about 0.03 electron. A positive imbalance makes Vzz more positive, but uneven p orbitals, which aren't counted, often outweigh it.", "The remaining notes are on the crystal's structure and ground state.", "The crystal's relaxation began in space group R-3m with 13 atoms in the primitive cell, and didn't keep that symmetry.", "The electrons with a U may settle in several states, and this is the lowest that a search found in this cell."]}, "run_times": {"this_property": ["r²SCAN+U single point with electric field gradients (13 atoms, 240 k-points, spin-polarised): 75 s on 16 vCPUs (AMD EPYC).", "r²SCAN+U single point (13 atoms, 240 k-points, spin-polarised): 92 s on 16 vCPUs (AMD EPYC).", "Together these used 45 vCPU-minutes."]}}